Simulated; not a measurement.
{"formula": "BaYPt", "space_group": "P4/nmm", "property": "Bader charges", "method": {"name": "r²SCAN, with Bader's analysis of the density", "program": "our DFT code", "known_error": "In our tests on over 100 crystals, our DFT code's and VASP's mean charges of an element differed by 0.01 e in the median, and by about 0.3 e at most, in perchlorates, where our DFT code's match a calculation with all the electrons."}, "notes": ["A Bader charge is not an oxidation state: in a salt it's usually smaller, and in an alloy it also counts how the atoms share the space.", "Our own script averages the atoms' charges, and gives any maximum of the density on a bond between two like atoms of a non-metal or metalloid to those atoms.", "Electrons between the atoms, as in an electride, count as an atom's unless the density has a maximum there.", "The values leave out spin–orbit coupling."], "caution": "The crystal's structure or ground state is in some doubt; see the notes after the results.", "structure": {"origin_choice": 2, "cell": {"a": 5.028, "c": 7.461}, "sites": [["Ba", "2c", 0.25, 0.25, 0.3859], ["Y", "2a", 0.75, 0.25, 0], ["Pt", "2c", 0.25, 0.25, 0.8157]], "relaxed_in": "r²SCAN", "starting_structure": "a calculated one from the Alexandria database"}, "values": {"mean_charges_e": {"Ba": 0.98, "Y": 1.5, "Pt": -2.48}, "mean_basin_volumes_Å3": {"Ba": 32.9, "Y": 17.9, "Pt": 43.4}}, "ground_state": {"method": "r²SCAN", "program": "our DFT code", "energy_above_hull_meV_per_atom": 73, "magnetic_order": "ferromagnetic", "kind_of_order_is_decided_in_this_method": false}, "notes_on_the_results": {"notes": ["The remaining notes are on the crystal's structure and ground state.", "The magnetic order is undecided, since the lowest states are too close to rank with confidence. DFT often gives a metal weak moments that the real one lacks, so this one's may not be real."]}, "run_times": {"this_property": ["Our DFT code, r²SCAN single point with Bader charges (6 atoms, 490 k-points, spin-polarised): 60 s on 4 vCPUs (AMD EPYC)."]}}